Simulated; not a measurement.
{"formula": "CoSbS", "space_group": "Pbca", "property": "point defect", "of": {"defect": "Sb vacancy"}, "method": {"name": "r²SCAN supercell at one k-point, searched from several starting structures in PBEsol, corrected for its size, and set against HSE06's band edges", "program": "VASP 6.6.1, with our DFT code for the band edges and the permittivity, and pydefect 0.10.1 for the correction"}, "notes": ["Charges from +3 to −3 were calculated, in a supercell of 96 atoms whose images lie 11.8 Å apart. There, at one mean-value k-point, away from Γ, VASP relaxed 26 defect structures with PBEsol, and then, with r²SCAN, the best at each charge that the defect held. A relaxation stops, often at its first step in the second functional, once it is predicted to gain under 4 meV more in the first or 8 meV in the second, and that gain is counted. One that runs out of steps may have up to 50 meV left. The size correction (after Kumagai and Oba) uses a static permittivity of 25 to 29 by axis."], "caution": "Some of these results are doubtful; see the notes after them.", "values": {"host_band_gap_eV": 1.0, "stable_charges": [1, -1, -2], "further_charges_may_be_stable": true, "transition_levels": [{"charges": "+1/-1", "above_valence_band_eV": 0.17, "below_conduction_band_eV": 0.83}, {"charges": "-1/-2", "above_valence_band_eV": 0.54, "below_conduction_band_eV": 0.46}], "formation_energy_with_fermi_level_at_valence_band_top_eV": {"+1": 2.03, "0": 2.28, "-1": 2.37, "-2": 2.9}, "formation_energy_with_fermi_level_in_mid_gap_eV": 1.87, "growth_for_these_energies": {"favours_the_defect": "most", "chemical_potentials_from_elements_at_0_K_eV": {"Sb": 0.0}, "in_equilibrium_with": ["the phases into which the crystal would decompose, in its place", "elemental Sb"]}, "unpaired_electrons": {"+1": 4, "-1": 4, "-2": null}}, "structure": {"cell": {"a": 5.845, "b": 5.924, "c": 11.669}, "sites": [["Co", "8c", 0.0152, 0.1801, 0.1401], ["Sb", "8c", 0.1297, 0.1916, 0.9305], ["S", "8c", 0.1254, 0.5563, 0.1859]], "relaxed_in": "r²SCAN", "starting_structure": "a calculated one from the Materials Project"}, "ground_state": {"method": "r²SCAN", "program": "our DFT code", "energy_above_hull_meV_per_atom": 50, "magnetic_order": "none"}, "notes_on_the_results": {"notes": ["Aligned by the mean electrostatic potential, HSE06's valence-band top lies 0.30 eV below r²SCAN's, and its conduction-band bottom 0.22 eV above r²SCAN's, whose gap is 0.48 eV with the supercell's settings. These values leave out spin–orbit coupling, which hardly changes the ground state's gap. Unless it is said below, a deep level stays put while those edges move, so its depth changes by that edge's shift.", "The level (+1/−1) takes more than one electron at once, but there the charge 0 lies 0.08 eV higher, so near that a negative U isn't shown. At a charge of +1 the hole has a wide orbital made of the band's own states, so that hole's energy is counted from the valence-band top, and moves with it from r²SCAN to HSE06.", "At a charge of +1, with four unpaired electrons and 61% of the atoms' spin on three Co, its 3 nearest Co (at first 2.50 to 2.54 Å away) move about 0.15 Å outwards, and its nearest S (at first 2.51 Å away) moves about 0.05 Å outwards. At a charge of −1, with four unpaired electrons and 69% of the atoms' spin on four Co, its 3 nearest Co (at first 2.50 to 2.54 Å away) move about 0.1 Å outwards, and its nearest S (at first 2.51 Å away) moves about 0.05 Å outwards. At a charge of −2, with one unpaired electron and 78% of the atoms' spin on three Co, its 3 nearest Co (at first 2.50 to 2.54 Å away) move about 0.1 Å outwards, and its nearest S (at first 2.51 Å away) moves about 0.15 Å inwards.", "These energies put the crystal 43 meV per atom above its competing phases of other formulas, so it is taken as level with them, which narrows the chemical potentials' range or fixes them.", "The following capture's numbers are only for information, and aren't settled, since a carrier has a wide orbital, which so small a cell confines. At a charge of +1 the defect can capture an electron from the conduction-band bottom, which frees 0.74 eV. The atoms then move, by 1.7 amu^½ Å in mass-weighted distance, and give 0.19 eV to phonons, so the emission peaks at 0.55 eV. By the forces that set off that motion, the phonons' mean energy is 28 meV, and so the Huang–Rhys factor is 7.0. That makes the band 0.17 eV wide at half its height in the cold, and 0.25 eV at 300 K. The two states' parabolas cross 0.40 eV up, which is the classical barrier to capture without light. Any error in HSE06's gap passes into these energies. This capture is at the level (+1/0), 0.25 eV above the valence-band top and 0.74 eV below the conduction-band bottom. That isn't among the levels above, since the state at a charge of 0 misses being stable by 0.08 eV where it comes nearest. In that state, with three unpaired electrons and 66% of the atoms' spin on four Co, its 3 nearest Co (at first 2.50 to 2.54 Å away) move about 0.1 Å outwards, and its nearest S (at first 2.51 Å away) moves about 0.05 Å outwards.", "The spin isn't settled, since with three unpaired electrons the charge of −2 lies only about 0.01 eV higher than with one. This method has missed carriers that trap themselves on low-spin Co in its oxides, so it may miss one on Co here, and a level near a band edge may in truth be deeper.", "With the Fermi level at the valence-band top, the formation energy is 2.31 eV at a charge of +2. By these runs that charge is never stable, and in a larger cell the defect may not keep it.", "Each charge's spin was chosen at a k-point that splits degenerate levels, and in PBEsol unless another came close there, so a higher one may be the true one. HSE06 may make the gap of a non-magnetic compound of Co far too wide, as it does pyrite's by over 1 eV, so levels may lie nearer one edge or both than is given. The edges' error also passes into the formation energies of charged states, and of those with a shallow or localised carrier.", "The remaining notes are on the crystal's structure and ground state.", "The crystal lies 50 meV per atom above another structure of this formula, a measured one (COD 9004094) in space group Pbca too but with its atoms arranged differently.", "In r²SCAN, a gap as narrow as this crystal's is often half the real one, or less."], "on_the_method": {"known_error": "This sort of defect wasn't checked systematically, but donors' levels deeper than 0.1 eV were 0.4 eV from measured ones on average, and anion vacancies' 0.6 eV; formation energies were 0.5 eV off for Schottky and Frenkel pairs, nearly all in halides, and a like calculation of neutral oxygen vacancies was 0.8 eV off."}}, "run_times": {"this_property": ["Our DFT code, r²SCAN single point (24 atoms, 24 k-points): 30 s on 4 vCPUs (Intel Xeon).", "Our DFT code, HSE06 single point with band energies (24 atoms, 75 k-points, bands at 8 k-points): 9.8 min on 32 vCPUs (Intel Xeon).", "Our DFT code, HSE06 single point (24 atoms, 75 k-points): 4.2 min on 32 vCPUs (Intel Xeon).", "Our DFT code, r²SCAN single point with band energies (24 atoms, 75 k-points, bands at 4 k-points): 44 s on 4 vCPUs (Intel Xeon).", "Our DFT code, r²SCAN DFPT Γ-point phonons, permittivity and Born charges with their ground state (24 atoms, 100 k-points, further k-points of its own for the field's response): 8.1 min on 16 vCPUs (Intel Xeon).", "pydefect, finite-size charge corrections, 30 runs: 2 to 4 s each on 4 vCPUs, summing to 75 s.", "Its runs, timed or not, include those on the perfect crystal, and any on an element, but not those behind its hull of competing phases."]}}